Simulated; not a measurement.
{"formula": "RbVO(SO4)2", "space_group": "P2_12_12_1", "property": "spin–orbit splittings at the band edges", "method": {"name": "r²SCAN with spin–orbit coupling", "program": "dft", "known_error": "In our tests on 11 semiconductors with no atom heavier than tellurium, r²SCAN's split-off energies were typically 5% under the measured ones (in Carrier and Wei, arXiv:cond-mat/0403409), while its gaps are usually too narrow, and its spin splittings have had only one test against measurement (Sakano et al., arXiv:1205.3005)."}, "notes": ["The bands, and so the gap, were made self-consistent with spin–orbit coupling, with no atom moved.", "Coordinates of k are in the reciprocal axes of the conventional cell.", "The remaining notes are on the crystal's structure and ground state.", "The gap in r²SCAN is typically 20 to 30% too narrow, by our tests."], "values": {"r²SCAN_gap_without_the_coupling_eV": 1.96, "r²SCAN_gap_with_the_coupling_eV": 1.96, "valence_top_at": "Γ", "conduction_bottom_at": "near k = (0, 0.33, 0)", "valence_spin_splitting_meV": 0, "valence_spin_splitting_coefficient_α_eV_Å": "under 0.05", "conduction_spin_splitting_meV": 0}, "structure": {"cell": {"a": 4.952, "b": 8.907, "c": 16.89}, "sites": [["Rb", "4a", 0.225, 0.0868, 0.0618], ["V", "4a", 0.2458, 0.1677, 0.3091], ["S", "4a", 0.2428, 0.3795, 0.5743], ["S", "4a", 0.2479, 0.7715, 0.3006], ["O", "4a", 0.0197, 0.1943, 0.2149], ["O", "4a", 0.0256, 0.9189, 0.8874], ["O", "4a", 0.0435, 0.3313, 0.7626], ["O", "4a", 0.0535, 0.5842, 0.1404], ["O", "4a", 0.2101, 0.2308, 0.8852], ["O", "4a", 0.2149, 0.5123, 0.012], ["O", "4a", 0.2428, 0.3325, 0.3394], ["O", "4a", 0.244, 0.0833, 0.762], ["O", "4a", 0.2427, 0.7764, 0.0542]], "relaxed_in": "r²SCAN", "starting_structure": "a calculated one from the Materials Cloud three-dimensional crystals database, as copied in the data set Massive Atomic Diversity"}, "ground_state": {"method": "r²SCAN", "program": "dft", "energy_above_hull_meV_per_atom": 0, "magnetic_order": "none"}, "notes_on_the_results": {"notes": ["Without the coupling, neither edge is a threefold level that lies clear of the other bands, so no split-off energy is given.", "Spins at the valence edge: the band's two branches lie within 1 meV of each other. Near Γ they have no splitting that is linear in k, or one with a coefficient under 0.05 eV Å. The fit gives about 0.007, which is too small to be resolved here.", "Spins at the conduction edge: the band's two branches lie within 1 meV of each other. The edge lies 0.118 Å⁻¹ from the zone-boundary point k = (0, 0.5, 0), where time reversal makes them meet, and 1.5 meV lower than the band there. That is more than the splitting, so the edge has been moved by something else, and no linear coefficient describes it."]}, "run_times": {"this_property": ["r²SCAN+SOC single point with band energies (52 atoms, 12 k-points, with a search for the band edges over many further k-points): 6.0 min on 16 vCPUs (AMD EPYC)."]}}